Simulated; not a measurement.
{"formula": "Sr3AgIn", "space_group": "Cmcm", "property": "relaxed structure and formation energy", "method": {"name": "r²SCAN", "program": "dft", "known_error": "On layered and molecular crystals in our tests, it missed measured formation enthalpies by 0.09 eV per atom on average, and without dispersion forces made volumes 4% too large. Its competing phases and elements may have used any of our builds. Put on one zero, their energies agreed within 0.13 meV per atom in nine of ten, but about one magnetic run in fifty ended in another state."}, "notes": ["A learned potential took the relaxation's first steps, and DFT finished it. No distortion of lower symmetry was looked for, except any that an order of spins or orbitals brings, so the crystal may be unstable against one.", "The hull is built from a list of measured and predicted phases of these elements, in the same method. Most of those were relaxed by a learned potential and then loosely by DFT, which in a few left the potential's cell as it was.", "In our tests the cohesive energies of 22 transition metals missed by 0.4 eV per atom on average, and a compound carries its elements' errors in proportion.", "The states at the Fermi level are averaged over about 0.1 eV.", "A label such as Sr1 counts that element's sites, in the structure's order.", "The formation energy is relative to fcc Sr (ferromagnetic in r²SCAN, unlike the real metal; the moments lower that metal by about 8 meV per Sr atom), fcc Ag and tetragonal In.", "Our list of phases has no other structure of this formula, so none was compared."], "caution": "Some of these results are doubtful; see the notes after them.", "structure": {"cell": {"a": 5.708, "b": 22.424, "c": 5.696}, "sites": [["Sr", "4c", 0, 0.0757, 0.25], ["Sr", "4c", 0, 0.2491, 0.25], ["Sr", "4c", 0, 0.4218, 0.25], ["Ag", "4c", 0, 0.6611, 0.25], ["In", "4c", 0, 0.8411, 0.25]], "relaxed_in": "r²SCAN", "before_relaxation": {"source": "a calculated one from the Alexandria database", "space_group": "Cmcm", "cell": {"a": 5.744, "b": 22.15, "c": 5.736}, "sites": [["Sr", "4c", 0, 0.0734, 0.25], ["Sr", "4c", 0, 0.2491, 0.25], ["Sr", "4c", 0, 0.4243, 0.25], ["Ag", "4c", 0, 0.6598, 0.25], ["In", "4c", 0, 0.8427, 0.25]]}}, "values": {"formation_energy_eV_per_atom": -0.311, "energy_above_hull_meV_per_atom": 63, "cohesive_energy_eV_per_atom": 2.44, "band_gap_eV": 0.0, "states_at_fermi_level_per_eV_per_atom": 0.75, "unenhanced_sommerfeld_coefficient_mJ_per_K2_per_mol_of_atoms": 1.76, "density_g_per_cm3": 4.42, "volume_Å3_per_atom": 36.45, "magnetic_order": "none", "dimensions_of_bonding": 2, "is_polar": false, "nearest_neighbours_Å": {"Sr–In": 3.38, "Sr–Ag": 3.4}, "neighbours": {"Sr1": "2 In at 3.40 Å, 2 Ag at 3.44 Å and 5 Sr (1 at 3.89 and 4 at 4.03 Å)", "Sr2": "4 Ag (2 at 3.47 and 2 at 3.49 Å), 4 In (2 at 3.49 and 2 at 3.52 Å) and 6 Sr (1 at 3.87, 1 at 3.89 and 4 at 4.03 Å)", "Sr3": "2 In at 3.38 Å, 2 Ag at 3.40 Å and 5 Sr (1 at 3.87 and 4 at 4.03 Å)", "Ag": "8 Sr at 3.40 to 3.49 Å [cube]", "In": "8 Sr at 3.38 to 3.52 Å"}, "lowest_mixture_of_other_formulas": [{"formula": "Sr5Ag2In", "space_group": "I4/mcm", "share_of_atoms": 0.533, "formation_energy_eV_per_atom": -0.326, "structure_is_from": "Alexandria"}, {"formula": "Sr3In2", "space_group": "C2/c", "share_of_atoms": 0.333, "formation_energy_eV_per_atom": -0.484, "structure_is_by_analogy": true}, {"formula": "SrAg", "space_group": "Pnma", "share_of_atoms": 0.133, "formation_energy_eV_per_atom": -0.289, "structure_is_from": "the Materials Project"}], "energy_above_that_mixture_meV_per_atom": 63}, "notes_on_the_results": {"notes": ["The strongest bonds, judged by their lengths, form layers, and the shortest contact between those is Sr–Sr at 4.43 Å.", "No moments survive from a start with parallel spins. The first, coarse run had moments, which died in the relaxation.", "The Sr–Sr contact of 4.43 Å isn't counted as a bond, but is at most 5% longer than the bonds in Sr metal, so the crystal's bonding may well be three-dimensional after all."]}, "run_times": {"relaxation_and_ground_state": ["The learned potential PET-MAD, first guess at the structure, which DFT may not use (10 atoms): 13 s on 4 vCPUs (AMD EPYC).", "r²SCAN single point, 3 runs (10 atoms): from 13 s (100 k-points, light settings) to 29 s (32 k-points, spin-polarised) on 4 vCPUs (AMD EPYC), summing to 69 s.", "r²SCAN relaxation, 3 runs (10 atoms): from 21 s (280 k-points, 4 steps) to 32 s (100 k-points, spin-polarised, 5 steps) on 16 vCPUs (AMD EPYC), summing to 77 s.", "r²SCAN single point with band energies (10 atoms, 128 k-points, bands at 125 k-points): 21 s on 16 vCPUs (AMD EPYC).", "Together these used 32 vCPU-minutes."]}}